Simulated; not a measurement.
{"formula": "CoZnSb", "space_group": "Pnma", "property": "plasma frequency and Fermi velocity", "method": {"name": "r²SCAN", "program": "The DFT code and BoltzTraP2 26.3.1", "known_error": "In our tests on 28 metals, its plasma frequencies missed the measured ones by 13% in the median and were mostly too high, most of all in the magnets Fe and FeSn, at 1.7 and 2.6 times the measured."}, "notes": ["BoltzTraP2 interpolated the bands from 2057 irreducible k-points. The sums over the Fermi surface are at 300 K, without spin–orbit coupling. The plasma frequency is Drude's, unscreened. All electrons are taken to have one mean free path λ, which isn't calculated. Correlations that make electrons heavier are left out.", "These are the figures of the magnetic order that is given, and can change much with that order.", "The remaining notes are on the crystal's structure and ground state.", "r²SCAN puts the magnetic metals Cr, Fe and Co too low in energy beside many of their compounds, so one that has been made can seem unstable, most of all where that element is among its competing phases.", "r²SCAN can give a metal moments that are too large, or that the real one lacks, and can choose the wrong order."], "structure": {"cell": {"a": 8.234, "b": 4.1, "c": 5.899}, "sites": [["Co", "4c", 0.1112, 0.25, 0.0081], ["Zn", "4c", 0.3691, 0.25, 0.2394], ["Sb", "4c", 0.3708, 0.25, 0.7668]], "relaxed_in": "r²SCAN", "starting_structure": "a calculated one from the Alexandria database"}, "values": {"plasma_frequency_eV": 2.79, "rms_fermi_velocity_1e5_m_per_s": 2.9, "resistivity_times_mean_free_path_1e-16_ohm_m2": 20.1, "lowest_plasma_frequency_eV": 1.66, "highest_plasma_frequency_eV": 3.27, "resistivity_times_mean_free_path_along_best_axis_1e-16_ohm_m2": 15.5, "resistivity_times_mean_free_path_along_worst_axis_1e-16_ohm_m2": 48.5}, "ground_state": {"method": "r²SCAN", "program": "dft", "energy_above_hull_meV_per_atom": 110, "magnetic_order": "antiferromagnetic"}, "notes_on_the_results": {"notes": ["The plasma frequency is 3.27 eV along c, 3.13 along b and 1.66 along a, with a root mean square of 2.79. On their own k-mesh, these sums have 0.59 states per eV and atom at the Fermi level.", "The resistivity times λ is 15.5 × 10⁻¹⁶ Ω m² along b, 15.7 along c and 48.5 along a, with a harmonic mean of 20.1."]}, "run_times": {"this_property": ["r²SCAN single point with band energies, 10 runs (12 atoms, 432 k-points, spin-polarised): from 47 s (bands at 280 k-points) to 2.2 min (bands at 378 k-points) on 16 vCPUs (Intel Xeon), summing to 13 min.", "BoltzTraP2, band interpolation and Boltzmann transport, 4 runs (12 atoms): from 5 s (18 bands, 112 irreducible k-points) to 21 s (20 bands, 2,057 irreducible k-points) on 4 vCPUs (AMD EPYC), summing to 38 s.", "Together these used 3.4 vCPU-hours."]}}